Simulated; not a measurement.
{"formula": "Ca2MnIr3Ge4", "space_group": "P-4m2", "property": "vacancy", "of": {"defect": "Ge vacancy", "site": ["Ge", "1d", 0, 0, 0.5], "charge": 0}, "method": {"name": "r²SCAN supercell, relaxed in a fixed cell", "program": "dft", "known_error": "In 25 pure metals the vacancy's energy was 0.3 eV from the measured one on average and up to 1.1 eV off; no alloy or metallic compound was checked, and of magnetic compounds only two oxides, whose O vacancies were 0.3 and 0.9 eV too high."}, "notes": ["It is in an antiferromagnetic supercell of 60 atoms that repeats every 9.3 Å.", "In the compound the chemical potential of Ge is at most its element's, and wherever it is lower, the vacancy costs less by as much.", "An element's sites are numbered in the order in which the structure lists them.", "The values leave out spin–orbit coupling.", "The remaining notes are on the crystal's structure and ground state.", "r²SCAN can give a metal moments that are too large, or that the real one lacks, and can choose the wrong order."], "caution": "The crystal's structure or ground state is in some doubt; see the notes after the results.", "values": {"formation_energy_with_its_atom_put_in_its_element_eV": 1.54, "the_same_with_no_atom_moved_eV": 1.86, "element_as": "Ge (space group Fd-3m)", "change_of_net_moment_muB": 0.6}, "structure": {"cell": {"a": 4.148, "c": 10.54}, "sites": [["Ca", "2g", 0, 0.5, 0.2518], ["Mn", "1a", 0, 0, 0], ["Ir", "1b", 0.5, 0.5, 0], ["Ir", "2g", 0, 0.5, 0.6273], ["Ge", "1c", 0.5, 0.5, 0.5], ["Ge", "1d", 0, 0, 0.5], ["Ge", "2g", 0, 0.5, 0.8624]], "relaxed_in": "r²SCAN", "starting_structure": "a calculated one from the Alexandria database"}, "ground_state": {"method": "r²SCAN", "program": "dft", "energy_above_hull_meV_per_atom": 71, "magnetic_order": "antiferromagnetic"}, "notes_on_the_results": {"notes": ["Of the sites that DFT relaxed, the cheapest is Ge2.", "Relaxing moves the nearest atoms: 4 Ir by 0.09 to 0.27 Å inwards; 4 Ge by 0.12 Å inwards. The only distance that shortens by 0.4 Å or more, to under 3.6 Å, is Ir–Ir, from 4.15 to 3.44 Å.", "A learned potential (PET-OMat) gave DFT its first guesses, and found no other low minimum by pushing the atoms around this vacancy. From the undistorted crystal, DFT reached the same energy. Also relaxed: Ge1, 0.04 eV higher (its largest move is Ir's 0.67 Å and its shortest new contact is Ir–Ir at 2.92 Å). Further sites were relaxed only with that potential, which puts Ge3 and another Ge3 higher, though it can misrank them.", "The remaining notes are on the crystal's structure and ground state.", "In its magnetic order, a distortion shifts atoms by up to 0.01 Å, which is averaged out in the structure that is given."]}, "run_times": {"this_property": ["The learned potential PET-OMat, relaxations of a supercell with a vacancy (59 atoms, 4 defect positions): 91 s on 16 vCPUs (AMD EPYC).", "r²SCAN relaxation in a fixed cell, 5 runs (16 k-points, spin-polarised): from 82 s (60 atoms, 5 steps) to 3.0 min (59 atoms, 8 steps) on 16 vCPUs, summing to 9.9 min.", "r²SCAN single point, 7 runs (spin-polarised): from 53 s (20 atoms, 48 k-points) to 15 min (60 atoms, 150 k-points) on 16 vCPUs, summing to 40 min.", "Together these used 14 vCPU-hours.", "Its runs, timed or not, include those on the perfect crystal, but not any shared ones behind its element's energy."]}}